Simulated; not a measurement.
{"subject": "Diffusion of one Mo adatom on Mo(110) with Pd in a quarter of its top layer", "series": ["Adatoms on Mo(110) with Pd in a quarter of its top layer, in which the adatom changes", "Mo adatoms on Mo(110), with a solute in a quarter of its top layer, in which the solute changes"], "substrate": "The cell has Mo₆₀Pd₄ and one adatom, in 10.89 × 10.89 Å at 109°, and is 22.2 Å high. It was cut from the bcc crystal (a = 3.143 Å in r²SCAN+rVV10), with close-packed rows along x, and its lowest 32 atoms are held. The added element's arrangement is a chosen model, p(2×2), and wasn't compared with others, such as mixed, clustered or misfitted ones. The clean slab was relaxed in each semilocal method, also from one random shake, which found nothing lower by over 0.02 eV. No other reconstruction was tried, whatever the real face does.", "method": {"r²SCAN+rVV10": "Plane-wave PAW in the DFT code, with a cutoff of 450 eV (the middle of a smooth one), 3 × 3 k-points centred on Γ, Gaussian smearing of 0.15 eV extrapolated to zero, and a dipole correction. Spin is collinear, with a free moment. Each site and saddle is converged to 0.03 eV/Å on DFT's own forces, and each saddle's DFT curvature along its path is negative or nearly zero, unless a doubt says otherwise. Forces had an SCF tolerance of 1e-6 eV an atom, which is looser than the default. Each energy had the default, and the program's search for lower electronic states.", "PBEsol": "Converged in the same way at its own lattice constant (-0.4%), with a cutoff of 420 eV. Its points began at r²SCAN+rVV10's, and it had no search of its own for other sites or paths.", "RPBE": "Converged in the same way at its own lattice constant (+1.0%), with a cutoff of 420 eV. Its points began at r²SCAN+rVV10's, and it had no search of its own for other sites or paths.", "search": "The learned potential PET-MAD-S v1.6.0 and then PET-OMAD-S v1.0.0, corrected to this case's 27 r²SCAN+rVV10 points, proposed the structures. From 14 unlike places it found 2 sites and traced 4 paths between sites, and 5 exchanges with one surface atom, of which DFT followed the lowest if it came within about 0.6 eV of the hops. Every energy here is DFT's, but which sites a saddle joins, and the stability of each point in other directions, rest on that corrected potential.", "left_out": "The energies have no zero-point or thermal part, and no spin–orbit coupling. The cell is neutral, and the surface has no defects but those named."}, "known_errors": ["No measurement on a strained, capped, alloyed or partly covered metal was compared. Against 87 measured barriers on flat faces, mostly of metals, r²SCAN+rVV10's median error is 26% (0.08 eV), more often too high than too low, which misses our mark of 20%. Between cases that share an adatom or a substrate and differ by over 0.1 eV, it has the right order in 169 of 186 pairs, with a mean error of 47% of the mean difference. The measurements have errors too, and those of different laboratories sometimes differ severalfold. On the 67 that all three have, the median errors are 25% in r²SCAN+rVV10, 26% in PBEsol and 19% in RPBE.", "Against 26 measured adsorption energies of metal atoms, nearly all on metals, r²SCAN+rVV10's median error is 26% (0.53 eV; always guessing the measured median gives 15%), and it binds too strongly in 21. That misses our mark of 10%.", "A harder search from other starts, begun on another potential, was made for 24 random cases of this sort. It changed none of 31 barriers by over 0.03 eV, and 2 more had a value in only one of the searches. Rearranged structures are only met by chance, and it met one over 0.1 eV below the usual search's lowest in 1 of those cases. In one its lowest site was 1.6 eV (20%) higher.", "In 15 random cases on flat metals, two more layers with a finer k-mesh and more vacuum changed barriers by a mean of 0.01 eV (2% of their mean size) and at most 0.03 eV, and adsorption energies by a mean of 0.04 eV (1% or less of their mean size) and at most 0.14 eV. In 1 case the larger cell gave no barrier. In one more the two cells' lowest sites were unlike structures, 2.8 eV apart.", "In 11 random cases on flat metals, a wider cell changed barriers by a mean of 0.01 eV (3% of their mean size) and at most 0.07 eV, and adsorption energies by a mean of 0.04 eV (1% of their mean size) and at most 0.11 eV. In one more the two cells' lowest sites were unlike structures, 1.1 eV apart."], "meanings": "An adsorption energy is from the clean slab and the free atom, and is negative where the atom binds. A barrier for hopping is the highest saddle on the lowest route that was found from the adatom's lowest site to a copy of it, less that site's energy. A structure counts as rearranged, and not as a site, if an atom of the slab has left its place, or if the adatom lies over 2 Å below where it would touch the slab from above (by covalent radii). In an exchange the adatom takes a surface atom's place, and that atom becomes the adatom. Its barrier also counts from the lowest site.", "energies_eV": {"barrier for hopping, in the easiest direction": {"r²SCAN+rVV10": 1.152, "PBEsol": 1.199, "RPBE": 1.201}, "barrier for exchange with a surface atom": {"r²SCAN+rVV10": 1.053, "PBEsol": 1.006, "RPBE": 0.909}, "adsorption energy": {"r²SCAN+rVV10": -4.821, "PBEsol": -5.927, "RPBE": -4.658}, "energy after an exchange, from the adatom's lowest site": {"r²SCAN+rVV10": -1.585}}, "agreement_between_methods": ["The barrier for hopping spans 0.049 eV among these 3 methods, or 4% of their mean size.", "The adsorption energy spans 1.269 eV among these 3 methods, or 25% of their mean size.", "Of the easiest hop and exchange, exchange is lower in r²SCAN+rVV10, PBEsol and RPBE.", "They agree on the sign of each energy that more than one of them gives."], "rates_per_second": {"about": "At 25, 100, 250 and 400 °C, for crossing one copy of that saddle from the site that its barrier counts from, by transition-state theory with no tunnelling or recrossing. Every method takes r²SCAN+rVV10's prefactors, which treat the adatom alone, on a held slab, as a quantum harmonic oscillator. The prefactors haven't been checked against measurements, and an error of 0.1 eV in a barrier changes a rate 49-fold at 25 °C and 5.6-fold at 400 °C.", "hopping, in the easiest direction": {"prefactor": "3.6e12, 3.6e12, 3.5e12, 3.5e12 (from vibrations of 2.6, 3.7 and 7.4 THz at the site, and 3.7 and 5.7 THz across the saddle)", "r²SCAN+rVV10": "1.2e-7, 9.8e-4, 2.8e1, 8.3e3", "PBEsol": "1.9e-8, 2.3e-4, 9.9e0, 3.7e3", "RPBE": "1.8e-8, 2.1e-4, 9.5e0, 3.6e3", "fastest_over_slowest": "6.7, 4.6, 3, 2.3"}, "exchange with a surface atom": {"prefactor": "3.6e12, 3.6e12, 3.5e12, 3.5e12 (assumed to be that for hopping in the easiest direction, so these rates may be tenfold off or more)", "r²SCAN+rVV10": "5.7e-6, 2.1e-2, 2.5e2, 4.6e4", "PBEsol": "3.6e-5, 9.2e-2, 7.2e2, 1.0e5", "RPBE": "1.6e-3, 1.9e0, 6.2e3, 5.5e5", "fastest_over_slowest": "2.7e2, 88, 24, 12"}}, "routes_in_r²SCAN+rVV10": {"barrier for hopping, in the easiest direction": "Routes of this height span the whole plane. On the corrected potential one of them has 2 moves, of 2.6 and 2.8 Å, and advances by (-5.4, 0.0) Å.", "barrier for exchange with a surface atom": "On the corrected potential the Pd atom that is pushed out ends 3.4 Å from where the adatom was."}, "sites_and_saddles_in_r²SCAN+rVV10": {"lowest site": {"place": "a long bridge (the lattice's own site)", "nearest_neighbours_A": "2 Mo at 2.32", "height_over_the_clean_slab's_outermost_atom_A": 1.68, "most_displaced_atom_of_the_slab": "Pd, by 0.14 Å", "adatom's_Bader_charge_e": 0.02, "adatom's_Hirshfeld_moment_muB": 0.0, "change_in_the_work_function_eV": -0.38, "atoms_around_the_adatom_A": "Mo 0.00 0.00 0.00; Mo 0.88 1.25 -1.74; Mo -0.89 -1.25 -1.74; Pd 1.86 -1.31 -1.55; Mo -1.86 1.31 -1.77; Mo 0.02 -0.02 -3.91"}, "saddle of the hop": {"energy_over_the_lowest_site_eV": 1.152, "place": "a short bridge", "nearest_neighbours_A": "1 Mo at 2.20, 1 Pd at 2.50", "height_over_the_clean_slab's_outermost_atom_A": 1.75, "most_displaced_atom_of_the_slab": "Pd, by 0.28 Å", "adatom's_Bader_charge_e": 0.16, "adatom's_Hirshfeld_moment_muB": 1.24, "cell's_moment_muB": 1.15, "change_in_the_work_function_eV": -0.42, "adatom's_rough_share_of_the_motion_along_the_path": 0.87, "atoms_around_the_adatom_A": "Mo 0.00 0.00 0.00; Mo 1.28 -0.10 -1.78; Pd -1.70 -0.14 -1.83; Mo 0.35 2.44 -1.83; Mo -0.48 -2.54 -1.83; Mo -2.28 2.52 -1.83; Mo 2.22 -2.73 -1.86; Mo -0.49 1.18 -3.99"}, "saddle of the exchange": {"energy_over_the_lowest_site_eV": 1.053, "nearest_neighbours_A": "1 Mo at 2.36, 1 Mo at 2.47, 1 Mo at 2.49, 1 Pd at 2.53", "height_over_the_clean_slab's_outermost_atom_A": 1.27, "most_displaced_atom_of_the_slab": "Pd, by 1.46 Å, with its neighbours 1 Mo at 2.53, 1 Mo at 2.59, 1 Mo at 2.60, 1 Mo at 2.67 Å", "adatom's_Bader_charge_e": 0.01, "adatom's_Hirshfeld_moment_muB": 0.0, "change_in_the_work_function_eV": -0.13, "adatom's_rough_share_of_the_motion_along_the_path": 0.35, "atoms_around_the_adatom_A": "Mo 0.00 0.00 0.00; Mo -1.08 -1.51 -1.46; Mo 1.78 -1.08 -1.34; Mo -1.62 1.32 -1.34; Pd 1.44 2.07 -0.15; Mo 0.01 0.02 -3.50; Mo 3.58 1.31 -1.41; Mo 0.02 3.83 -1.41; Mo 0.03 -3.95 -1.36; Mo -3.74 -1.28 -1.36"}, "end of the exchange": {"energy_over_the_lowest_site_eV": -1.585, "nearest_neighbours_A": "1 Pd at 2.56, 2 Mo at 2.59, 2 Mo at 2.66, 1 Mo at 2.70, 1 Mo at 2.77, 2 Mo at 3.09, 1 Mo at 3.10", "height_over_the_clean_slab's_outermost_atom_A": -0.02, "most_displaced_atom_of_the_slab": "Pd, by 2.47 Å, with its neighbours 2 Mo at 2.56, 2 Mo at 2.84 Å", "place": "in the place of the atom that it pushed out", "adatom's_Bader_charge_e": 0.1, "adatom's_Hirshfeld_moment_muB": 0.0, "change_in_the_work_function_eV": -0.14, "atoms_around_the_adatom_A": "Mo 0.00 0.00 0.00; Pd 1.01 1.43 1.86; Mo 0.87 -2.43 -0.08; Mo -2.59 0.01 -0.08; Mo 2.66 0.10 -0.04; Mo -0.79 2.54 -0.04; Mo -0.87 -1.23 -2.25; Mo 0.97 1.38 -2.19; Mo -1.72 1.34 -2.19; Mo 1.84 -1.18 -2.19; Mo -1.79 -2.53 -0.11; Mo 1.96 2.78 -0.11"}, "other site 1": {"energy_over_the_lowest_site_eV": 0.209, "place": "a long bridge (the lattice's own site)", "nearest_neighbours_A": "1 Mo at 2.37, 1 Pd at 2.51, 2 Mo at 2.55", "height_over_the_clean_slab's_outermost_atom_A": 1.5, "most_displaced_atom_of_the_slab": "Pd, by 0.35 Å", "adatom's_Bader_charge_e": 0.06, "adatom's_Hirshfeld_moment_muB": 0.0, "change_in_the_work_function_eV": -0.37, "atoms_around_the_adatom_A": "Mo 0.00 0.00 0.00; Mo -0.99 -1.39 -1.64; Pd 1.18 1.68 -1.44; Mo 1.75 -1.08 -1.51; Mo -1.60 1.29 -1.51; Mo 0.08 0.12 -3.71; Mo 0.11 -3.85 -1.59; Mo -3.66 -1.18 -1.59"}}, "clean_surface": {"work_function_eV": {"r²SCAN+rVV10": 4.67, "PBEsol": 4.67, "RPBE": 4.4}, "top_layer's_d_band_centre_from_the_Fermi_level_eV": {"r²SCAN+rVV10": {"Mo": -0.23, "Pd": -2.75}}}, "free_atom": {"moment_muB": {"r²SCAN+rVV10": 6.0, "PBEsol": 6.0, "RPBE": 6.0}}, "run_times": ["r²SCAN+rVV10 relaxation of a bulk metal in the DFT code (1 atoms): 9 s on 8 vCPUs (AMD EPYC).", "r²SCAN+rVV10 relaxation of a clean slab (64 atoms): 507 s on 16 vCPUs (AMD EPYC).", "search for sites and paths on the learned potential PET-MAD-S v1.6.0 (65 atoms): 511 s on 8 vCPUs (AMD EPYC).", "r²SCAN+rVV10 single points that steer the search in the DFT code, 6 runs (65 atoms): 287 to 503 s each on 16 vCPUs (AMD EPYC, Intel Xeon).", "search for sites and paths on the learned potential PET-OMAD-S v1.0.0, corrected to the DFT points so far, 4 runs (65 atoms): 121 to 622 s each on 8 vCPUs (AMD EPYC, Intel Xeon).", "r²SCAN+rVV10 points that settle a minimum, and its search for lower states, in the DFT code, 3 runs (65 atoms): 665 to 713 s each on 16 vCPUs (AMD EPYC, Intel Xeon).", "r²SCAN+rVV10 points that settle a saddle, and its search for lower states, in the DFT code, 2 runs (65 atoms): 660 to 796 s each on 16 vCPUs (AMD EPYC).", "r²SCAN+rVV10 single point of a clean slab, with the search for lower states, in the DFT code (64 atoms): 923 s on 16 vCPUs (Intel Xeon).", "r²SCAN+rVV10 states of a free atom in the DFT code (1 atoms): 25 s on 8 vCPUs (AMD EPYC).", "r²SCAN+rVV10 single points for the adatom's vibrations in the DFT code, 2 runs (65 atoms): 239 to 578 s each on 16 vCPUs (AMD EPYC, Intel Xeon).", "PBEsol relaxation of a bulk metal in the DFT code (1 atoms): 7 s on 8 vCPUs (AMD EPYC).", "PBEsol relaxation of a clean slab, 2 runs (64 atoms): 37 to 362 s each on 16 vCPUs (AMD EPYC).", "PBEsol single point of a clean slab, with the search for lower states, in the DFT code (64 atoms): 513 s on 16 vCPUs (Intel Xeon).", "PBEsol states of a free atom in the DFT code (1 atoms): 10 s on 8 vCPUs (AMD EPYC).", "PBEsol points that settle a minimum, and its search for lower states, in the DFT code, 2 runs (65 atoms): 448 to 481 s each on 16 vCPUs (Intel Xeon).", "PBEsol points that settle a saddle, and its search for lower states, in the DFT code, 2 runs (65 atoms): 321 to 582 s each on 16 vCPUs (AMD EPYC).", "RPBE relaxation of a bulk metal in the DFT code (1 atoms): 7 s on 8 vCPUs (AMD EPYC).", "RPBE relaxation of a clean slab, 2 runs (64 atoms): 53 to 408 s each on 16 vCPUs (AMD EPYC, Intel Xeon).", "RPBE single point of a clean slab, with the search for lower states, in the DFT code (64 atoms): 373 s on 16 vCPUs (AMD EPYC).", "RPBE states of a free atom in the DFT code (1 atoms): 9 s on 8 vCPUs (AMD EPYC).", "RPBE points that settle a minimum, and its search for lower states, in the DFT code, 2 runs (65 atoms): 366 to 530 s each on 16 vCPUs (AMD EPYC, Intel Xeon).", "RPBE points that settle a saddle, and its search for lower states, in the DFT code, 2 runs (65 atoms): 754 to 986 s each on 16 vCPUs (AMD EPYC, Intel Xeon)."]}